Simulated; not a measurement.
{"formula": "PrAlH6", "space_group": "R-3m", "property": "Seebeck coefficient against doping and temperature", "of": {"carriers": "electrons"}, "method": {"name": "Boltzmann equation at a constant relaxation time, on r²SCAN's bands with spin–orbit coupling", "program": "VASP 6.6.1 and BoltzTraP2 26.3.1", "known_error": "In our only tests with gaps over 1 eV in r²SCAN, on three oxides and TiCoSb, whose gaps reach 2.2 eV, it fell short of all 14 measured coefficients, typically by a third."}, "notes": ["The bands are VASP's, with its own PAW files, since our DFT code can't give spin–orbit coupling with the PAW files that we made to hold 4f in the core. So their gap without the coupling can differ from the ground state's.", "BoltzTraP2 interpolated the bands from 478 k-points that symmetry leaves distinct, and misses further points near the edges by about 1 meV.", "Each mass is that of one parabolic band with as many electrons and the same conductivity or Seebeck coefficient.", "The values without an axis are for grains of all orientations side by side.", "While one sign of carrier conducts, the coefficient depends on how the relaxation time changes with energy, and not on its length. The second set of values has scattering in proportion to the density of states, which in doped crystals missed measurements by more, nearly always falling short, and sometimes had the wrong sign.", "Doping only moves the Fermi level in the static crystal's bands, which is crude at 10²¹ per cm³. Phonon drag and polarons are left out, and whether the crystal can be so doped or so heated isn't calculated.", "The remaining notes are on the crystal's structure and ground state.", "Pr is calculated as trivalent, with its 4f electrons held in the core, so their moment and levels are left out. Its PAW file is pslibrary's, regenerated with an added f projector that was set by agreement with VASP.", "The gap in r²SCAN is usually too narrow, but the 4f levels that are left out, above all Pr's and Tb's, can really lie inside a wide gap, and make the real one narrower still."], "caution": "Some of these results are doubtful; see the notes after them.", "values": {"net_doping_per_cm3": [1e+18, 1e+19, 1e+20, 1e+21], "seebeck_coefficient_microvolt_per_K": {"300 K": [-392, -215, -125, -44], "600 K": [-564, -372, -210, -85], "900 K": [-654, -458, -273, -122]}, "seebeck_coefficient_with_scattering_by_density_of_states_microvolt_per_K": {"300 K": [-310, -127, -19, -18], "600 K": [-423, -231, -83, -38], "900 K": [-510, -315, -145, -57]}, "seebeck_coefficient_by_axis_microvolt_per_K": {"a": {"300 K": [-389, -211, -120, -43], "600 K": [-557, -366, -205, -84], "900 K": [-648, -452, -268, -120]}, "c": {"300 K": [-417, -245, -149, -47], "600 K": [-603, -410, -235, -91], "900 K": [-682, -484, -294, -130]}}, "conductivity_over_relaxation_time_1e18_per_ohm_m_s": {"300 K": [0.088, 0.86, 7.8, 65], "600 K": [0.078, 0.78, 7.4, 64], "900 K": [0.072, 0.71, 6.9, 62]}, "conductivity_over_relaxation_time_by_axis_1e18_per_ohm_m_s": {"a": {"300 K": [0.12, 1.1, 9.8, 77], "600 K": [0.099, 0.98, 9.1, 75], "900 K": [0.088, 0.87, 8.4, 72]}, "c": {"300 K": [0.031, 0.31, 3.8, 42], "600 K": [0.037, 0.37, 4.0, 41], "900 K": [0.039, 0.39, 4.0, 40]}}, "fermi_level_above_the_conduction_band_bottom_eV": {"300 K": [-0.04, 0.03, 0.13, 0.34], "600 K": [-0.17, -0.05, 0.1, 0.33], "900 K": [-0.33, -0.15, 0.04, 0.31]}, "conductivity_mass_in_electron_masses": {"300 K": [0.32, 0.33, 0.36, 0.43], "600 K": [0.36, 0.36, 0.38, 0.44], "900 K": [0.39, 0.39, 0.41, 0.46]}, "seebeck_mass_in_electron_masses": {"300 K": [0.46, 0.51, 1.0, 1.5], "600 K": [0.87, 0.9, 1.1, 1.5], "900 K": [1.2, 1.2, 1.3, 1.5]}, "highest_power_factor_over_relaxation_time_1e10_W_per_m_K2_s": {"300 K": 14, "600 K": 47, "900 K": 92}, "doping_at_that_power_factor_per_cm3": {"300 K": 3e+20, "600 K": 7e+20, "900 K": 1e+21}, "seebeck_coefficient_at_that_power_factor_microvolt_per_K": {"300 K": -85, "600 K": -104, "900 K": -122}, "with_a_coefficient_of_at_least_100_microvolt_per_K": {"highest_power_factor_over_relaxation_time_1e10_W_per_m_K2_s": {"300 K": 14}, "doping_at_that_power_factor_per_cm3": {"300 K": 2e+20}, "seebeck_coefficient_at_that_power_factor_microvolt_per_K": {"300 K": -101}}, "gap_of_these_bands_eV": 2.5}, "structure": {"cell": {"a": 6.474, "c": 6.234}, "sites": [["Pr", "3a", 0, 0, 0], ["Al", "3b", 0, 0, 0.5], ["H", "18h", 0.1186, 0.8814, 0.6747]], "relaxed_in": "r²SCAN", "starting_structure": "a calculated one from the Materials Project"}, "ground_state": {"method": "r²SCAN", "program": "our DFT code", "energy_above_hull_meV_per_atom": 0, "magnetic_order_without_4f_moments": "none"}, "notes_on_the_results": {"notes": ["The bands have a gap of 2.50 eV, against a gap of 2.52 eV without spin–orbit coupling. The 4f electrons of Pr are held in the core. That leaves out their moments, which would scatter the carriers, and their levels, which may lie in the gap and trap them.", "Within 0.3 eV of their bottom, the conduction bands have minima at Γ (one valley) and at the zone-boundary point k = (0.5, 0.5, 0) (3 valleys, 0.11 eV higher). Here k is in the reciprocal axes of the conventional cell. Valleys with a barrier of under 15 meV between them count as one.", "The highest power factor is sought among the dopings of 10¹⁷ to 10²¹ per cm³ that give the coefficient the carriers' own sign, and leave the Fermi level within 0.5 eV of the gap. At 900 K it is still rising at one of those limits. At 300 K its coefficient is under 100 μV/K in size, so the carriers' own conduction of heat would leave a poor thermoelectric."]}, "run_times": {"this_property": ["VASP, r²SCAN single point, 2 runs (8 atoms): 19 s (80 k-points, light settings) and 38 s (7×7×7 k-mesh) on 4 vCPUs (AMD EPYC).", "VASP, r²SCAN single point with band energies (8 atoms, 128 k-points, bands at 140 k-points): 78 s on 4 vCPUs (AMD EPYC).", "VASP, r²SCAN+SOC single point with band energies, 3 runs (8 atoms, 128 k-points): from 6.1 min (bands at 72 k-points) to 16 min (bands at 217 k-points) on 4 vCPUs (AMD EPYC), summing to 37 min.", "BoltzTraP2, band interpolation and Boltzmann transport (8 atoms, 4 bands, 478 irreducible k-points): 8 s on 4 vCPUs (Intel Xeon).", "BoltzTraP2, band interpolation and search for valleys (8 atoms, 4 bands, 478 irreducible k-points): 6 s on 4 vCPUs (Intel Xeon).", "Together these used 2.6 vCPU-hours."]}}